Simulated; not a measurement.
{"formula": "Tb2Ti2O5S2", "space_group": "I4/mmm", "property": "dielectric response", "method": {"name": "r²SCAN perturbation theory, at 0 K", "program": "our DFT code", "known_error": "In our tests against measurements, in r²SCAN, electronic permittivities over 5, in transition metals' compounds, were typically 16% too high (12 crystals), and static ones from 20 to 40 were 16% off (20, mostly measured at room temperature); in oxides with 4f in the core, three electronic ones were within 7%."}, "notes": ["In our tests on crystals that have gaps under 1.5 eV and no Pb or Bi, the electronic permittivity was up to 40% off.", "The indices and the reflectance, at normal incidence, hold well below the gap and above the vibrations, and the polarisability is by Clausius and Mossotti's relation. A single permittivity is a mean over directions, and the single index and the reflectance follow from the mean electronic permittivity. The principal indices are listed lowest first, and the birefringence is their spread.", "Tensors have x along a and y in the plane of a and b, and a Born tensor is that of the atom at its site's listed position, with a row for each direction of the field. An element's sites are numbered in the structure's order.", "The listed frequencies are harmonic, at Γ and transverse, with each degenerate set given once. Stability away from Γ wasn't calculated.", "The remaining notes are on the crystal's structure and ground state.", "Tb is calculated as trivalent, with its 4f electrons held in the core, so their moment and levels are left out. Its PAW file is pslibrary's, regenerated with an added f projector that was set by agreement with VASP.", "Tb's filled 4f level can really lie above the anions' bands, and narrow the gap greatly."], "caution": "Some of these results are doubtful; see the notes after them.", "structure": {"cell": {"a": 3.778, "c": 22.951}, "sites": [["Tb", "4e", 0, 0, 0.3339], ["Ti", "4e", 0, 0, 0.0783], ["O", "2a", 0, 0, 0], ["O", "8g", 0, 0.5, 0.099], ["S", "4e", 0, 0, 0.2046]], "relaxed_in": "r²SCAN", "starting_structure": "a measured one from the Crystallography Open Database"}, "values": {"static_permittivity": 35.9, "electronic_permittivity": 6.19, "ionic_permittivity": 29.7, "refractive_index": 2.49, "principal_refractive_indices": [2.478, 2.478, 2.505], "birefringence": 0.027, "reflectance_below_the_gap": 0.182, "electronic_polarisability_Å3_per_formula_unit": 24.8, "static_permittivity_tensor": [[41.6, 0, 0], [0, 41.6, 0], [0, 0, 24.5]], "electronic_permittivity_tensor": [[6.14, 0, 0], [0, 6.14, 0], [0, 0, 6.27]], "born_charges_e": [{"site": "Tb", "mean": 3.77, "tensor": [[3.93, 0, 0], [0, 3.93, 0], [0, 0, 3.43]]}, {"site": "Ti", "mean": 6.58, "tensor": [[6.3, 0, 0], [0, 6.3, 0], [0, 0, 7.15]]}, {"site": "O1", "mean": -3.29, "tensor": [[-0.83, 0, 0], [0, -0.83, 0], [0, 0, -8.22]]}, {"site": "O2", "mean": -3.13, "tensor": [[-2.03, 0, 0], [0, -5.3, 0], [0, 0, -2.06]]}, {"site": "S", "mean": -2.44, "tensor": [[-2.49, 0, 0], [0, -2.49, 0], [0, 0, -2.35]]}], "infrared_active_frequencies_cm-1": [127, 180, 205, 224, 228, 240, 441, 526, 884], "permittivity_that_each_adds": [5.7, 1.3, 3.51, 10.6, 2.48, 3.78, 0.63, 1.05, 0.62], "other_optical_frequencies_cm-1": [63, 114, 147, 233, 266, 289, 294, 306, 357, 525, 582], "highest_polar_longitudinal_frequency_cm-1": 1027}, "ground_state": {"method": "r²SCAN", "program": "our DFT code", "energy_above_hull_meV_per_atom": 0, "magnetic_order_without_4f_moments": "none"}, "notes_on_the_results": {"notes": ["The least direct gap is only 1.08 eV in r²SCAN, whose gaps are usually too narrow, so the electronic permittivity and the figures that grow with it may be too large. In our tests r²SCAN's ε∞ was 7% above measurement in GaAs, but 29% in Cu₂O, whose band edge has d states.", "Of the 29.7 that the ions add to the mean permittivity, 10.6 comes from the vibration at 224 cm⁻¹ (kinetic energy 45% O, 31% S, 14% Ti and 10% Tb), 5.70 from that at 127 cm⁻¹ (60% Ti, 21% Tb and 15% O) and 3.78 from that at 240 cm⁻¹ (56% O and 39% S). The polar vibrations' mean frequency, weighted by what each adds and taken over inverse squares, is 192 cm⁻¹.", "The lowest optical vibration's kinetic energy is 70% Tb, 13% Ti and 11% O, and the highest one's 89% O.", "The structure's symmetry forbids piezoelectricity.", "The remaining notes are on the crystal's structure and ground state.", "At its size, the gap in r²SCAN is typically 20 to 40% too narrow, by our tests, and can be under half the real one."]}, "run_times": {"this_property": ["Our DFT code, r²SCAN DFPT Γ-point phonons, permittivity and Born charges with their ground state (11 atoms, 128 k-points, 512-point k-mesh for the field's response in a reduced basis, 1,536-point k-mesh for the sum of the electric susceptibility): 8.1 min on 16 vCPUs (AMD EPYC)."]}}